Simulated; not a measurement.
{"formula": "PbFe(BO3)2", "space_group": "R-3", "property": "electric field gradients and quadrupole couplings", "method": {"name": "r²SCAN+U (U = 2.5 eV on Fe)", "program": "dft", "known_error": "In our tests on 74 crystals, none a known magnet or with a U, 83 quadrupole couplings lay typically 10% from the measured ones, but small ones can be far off, and in four salts with nearly degenerate d orbitals Fe's Mössbauer splittings were mostly 1.6 to 3 times too large."}, "notes": ["The gradients are for atoms at rest. Vzz is the tensor's principal value of largest size. A coupling is the size of eQVzz/h, for the isotope's tabulated quadrupole moment Q (Stone, IAEA, INDC(NDS)-0833, 2021).", "Spin–orbit coupling is left out, which can move the gradients at and beside Pb. In our tests it moved some heavy elements' by next to nothing, and Bi's in Bi₂Se₃ by over half.", "We haven't compared a gradient at Pb with measurement, so the known error doesn't cover it.", "The gradients are those of the magnetic state, whose order, uneven filling of the orbitals or slight distortion can give a site a gradient or an asymmetry that the structure's symmetry forbids. Where it makes a site's atoms differ, the largest is given. An NQR line leaves out the hyperfine field of that order, which would split it.", "The remaining notes are on the crystal's structure and ground state.", "r²SCAN+U can choose the wrong magnetic order, or give one to a crystal that really has none."], "caution": "Some of these results are doubtful; see the notes after them.", "structure": {"cell": {"a": 4.867, "c": 15.722}, "sites": [["Pb", "3a", 0, 0, 0], ["Fe", "3b", 0, 0, 0.5], ["B", "6c", 0, 0, 0.2407], ["O", "18f", 0.0321, 0.4072, 0.909]], "relaxed_in": "r²SCAN+U (U = 2.5 eV on Fe)", "starting_structure": "a calculated one from the Alexandria database"}, "values": {"sites": {"Pb": {"Vzz_1e21_V_per_m2": -7.74, "asymmetry": 0.0}, "Fe": {"Vzz_1e21_V_per_m2": -0.61, "asymmetry": 0.0}, "B": {"Vzz_1e21_V_per_m2": 2.71, "asymmetry": 0.0, "Vzz_axis": "along c", "isotope": "11B", "quadrupole_coupling_size_MHz": 2.66, "highest_NQR_line_MHz": 1.33}, "O": {"Vzz_1e21_V_per_m2": -7.44, "asymmetry": 0.13, "isotope": "17O", "quadrupole_coupling_size_MHz": 4.61, "highest_NQR_line_MHz": 1.38}}}, "ground_state": {"method": "r²SCAN+U", "program": "dft", "energy_above_hull_meV_per_atom": 54, "magnetic_order": "ferromagnetic"}, "notes_on_the_results": {"notes": ["By Löwdin's projections, B's p orbital along the axis of Vzz holds 0.52 electrons, and the two across it 0.64 each on average. These counts move charge from anions to cations, so they compare only between sites with like neighbours, and to about 0.03 electron. In our tests an imbalance of under 0.2 electron followed the gradient poorly.", "At Pb, Fe and O, a coarser mesh of k-points may change the gradient by up to a quarter, or by 0.04 × 10²¹ V/m² where it is small.", "The remaining notes are on the crystal's structure and ground state.", "The Fe ions lie on a symmetry axis and, by a rough count from the net moment, may have their d level partly filled, and no run started from a Jahn–Teller distortion that alternates from ion to ion. So r²SCAN+U could have missed a gap that needs such a distortion, or an order of the orbitals or charges.", "The electrons with a U may settle in several states, and this is the lowest that a search found in this cell.", "The crystal comes out as a metal with its U, which suits insulators: a U favours moments, and an order of charges or orbitals that would open a gap can be missed."]}, "run_times": {"this_property": ["r²SCAN+U single point with electric field gradients, 2 runs (10 atoms, spin-polarised): 61 s (2,000 k-points) and 2.1 min (17×17×17 k-mesh) on 16 vCPUs (Intel Xeon).", "r²SCAN+U single point (10 atoms, 800 k-points, spin-polarised): 21 s on 16 vCPUs (Intel Xeon).", "Together these used 56 vCPU-minutes."]}}